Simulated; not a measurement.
{"formula": "La4TcCl5", "space_group": "C2/m", "property": "plasma frequency and Fermi velocity", "method": {"name": "r²SCAN+rVV10", "program": "The DFT code and BoltzTraP2 26.3.1", "known_error": "In our tests on 28 metals, its plasma frequencies missed the measured ones by 13% in the median and were mostly too high, most of all in the magnets Fe and FeSn, at 1.7 and 2.6 times the measured."}, "notes": ["BoltzTraP2 interpolated the bands from 557 irreducible k-points. The sums over the Fermi surface are at 300 K, without spin–orbit coupling. The plasma frequency is Drude's, unscreened. All electrons are taken to have one mean free path λ, which isn't calculated. Correlations that make electrons heavier are left out.", "These are the figures of the magnetic order that is given, and can change much with that order.", "The remaining notes are on the crystal's structure and ground state.", "Without a U, r²SCAN+rVV10 can turn an insulating oxide or halide with moments into a metal.", "r²SCAN+rVV10 can give a metal moments that are too large, or that the real one lacks, and can choose the wrong order."], "caution": "The crystal's structure or ground state is in some doubt; see the notes after the results.", "structure": {"cell": {"a": 17.89, "b": 4.207, "c": 8.725, "beta": 114.32}, "sites": [["La", "4i", 0.1542, 0, 0.0676], ["La", "4i", 0.4688, 0, 0.7309], ["Tc", "2a", 0, 0, 0], ["Cl", "2c", 0, 0, 0.5], ["Cl", "4i", 0.3477, 0, 0.1738], ["Cl", "4i", 0.2985, 0, 0.6783]], "relaxed_in": "r²SCAN+rVV10", "starting_structure": "a calculated one from the Alexandria database"}, "values": {"plasma_frequency_eV": 1.03, "rms_fermi_velocity_1e5_m_per_s": 1.92, "resistivity_times_mean_free_path_1e-16_ohm_m2": 99.0, "lowest_plasma_frequency_eV": 0.25, "highest_plasma_frequency_eV": 1.66, "resistivity_times_mean_free_path_along_best_axis_1e-16_ohm_m2": 39.9, "resistivity_times_mean_free_path_along_worst_axis_1e-16_ohm_m2": null, "spin_polarisation_of_current_percent": -26}, "ground_state": {"method": "r²SCAN+rVV10", "program": "dft", "energy_above_hull_meV_per_atom": 34, "magnetic_order": "ferromagnetic", "kind_of_order_is_decided_in_this_method": false}, "notes_on_the_results": {"notes": ["The plasma frequency is 1.66 eV along b, 0.58 at 8° from a and 0.25 at 8° from the normal to the ab plane, with a root mean square of 1.03.", "The resistivity times λ is 39.9 × 10⁻¹⁶ Ω m² along b, 229 at 8° from a and 1100 at 8° from the normal to the ab plane, with a harmonic mean of 99.0. A product of over 999 isn't given as a value, since it is only rough, and the k-mesh's noise can make it far too low.", "The mean plasma frequency is 0.63 eV for the majority spin and 0.81 eV for the minority spin, which add in squares. In these sums the two spins have 0.14 and 0.19 states per eV and atom, with root-mean-square velocities of 1.81 and 1.99 × 10⁵ m/s. With one relaxation time, the current's spin polarisation is 26%, in favour of the minority spin.", "The remaining notes are on the crystal's structure and ground state.", "The crystal's relaxation moved far from the starting structure.", "The magnetic order is undecided, since the lowest states are too close to rank with confidence."]}, "run_times": {"this_property": ["r²SCAN+rVV10 single point with band energies, 5 runs (10 atoms, 405 k-points, spin-polarised): from 33 s (bands at 320 k-points) to 2.4 min (bands at 557 k-points) on 16 vCPUs, summing to 6.6 min.", "BoltzTraP2, band interpolation and Boltzmann transport, 3 runs (10 atoms, 6 bands): from 4 s (86 irreducible k-points) to 4 s (557 irreducible k-points) on 4 vCPUs (AMD EPYC), summing to 12 s.", "Together these used 1.8 vCPU-hours."]}}